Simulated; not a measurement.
{"formula": "AgPtIrO6", "space_group": "P-31c", "property": "magnetic moments under pressure", "method": {"name": "r²SCAN, from cells of slightly less and more volume with the shape and atoms relaxed, at 0 K", "program": "dft", "known_error": "In our tests of r²SCAN on three strongly magnetic metals, the net moment's fall with pressure was within 12% of the measured one in two of them, but three times too small in YFe₂, and in 29 crystals whose d ln m/d ln V was 1 or more, another meta-GGA found no magnetic order in half, and typically differed by a factor of two in the rest."}, "notes": ["The values leave out spin–orbit coupling.", "The remaining notes are on the crystal's structure and ground state.", "Without a U, r²SCAN can turn an insulating oxide or halide with moments into a metal.", "The magnetic orders were compared without spin–orbit coupling, which is strong on Ir, and can change which is lowest.", "r²SCAN can give a metal moments that are too large, or that the real one lacks, and can choose the wrong order."], "caution": "The crystal's structure or ground state is in some doubt; see the notes after the results.", "structure": {"cell": {"a": 5.219, "c": 9.214}, "sites": [["Ag", "2b", 0, 0, 0], ["Pt", "2c", "1/3", "2/3", 0.25], ["Ir", "2d", "2/3", "1/3", 0.25], ["O", "12i", 0.0076, 0.3733, 0.6358]], "relaxed_in": "r²SCAN", "starting_structure": "a calculated one from the Alexandria database"}, "values": {"log_moment_slope_with_log_volume": 1.1, "hydrostatic_bulk_modulus_GPa": 84.1}, "ground_state": {"method": "r²SCAN", "program": "dft", "energy_above_hull_meV_per_atom": 62, "magnetic_order": "antiferromagnetic", "kind_of_order_is_decided_in_this_method": false}, "notes_on_the_results": {"notes": ["With 2% less and more volume (steps of 0.02 in ln V), and the shape and atoms relaxed, in the same magnetic order, the pressure changes by +1.82 and −1.54 GPa, which is a bulk modulus of 84.1 GPa. Each 1% of volume changes a by 0.09% and c by 0.81%.", "The integral of the spin density's size, which is 0.25 μB per atom, changes by −2.33% when squeezed and by +2.07% when stretched, so d ln m/d ln V is 1.10.", "The remaining notes are on the crystal's structure and ground state.", "The magnetic order is undecided, since the lowest states are too close to rank with confidence.", "In its magnetic order, a distortion strains the crystal by up to 1.4% and shifts atoms by up to 0.03 Å, which is averaged out in the structure that is given."]}, "run_times": {"this_property": ["r²SCAN relaxation in a fixed cell, 7 runs (36 atoms, 224 k-points, spin-polarised): from 75 s (2 steps) to 4.1 min (5 steps) on 16 vCPUs (AMD EPYC), summing to 19 min."]}}